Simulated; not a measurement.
{"film": "amorphous In–Zn oxide (In:Zn = 1:2)", "defect": "one added H", "series": "Added H atoms in amorphous In–Zn oxide (In:Zn = 1:2), from site to site", "method": "Plane-wave PAW DFT in our DFT code, at the one k-point (¼, ¼, ¼) and at the film's own fixed lattice. r²SCAN found the structures, with the middle of a smooth cutoff at 330 eV in the searches and then at 540 eV. HSE06, DD-PBE0 and HISS are single points at those structures, at 510 eV. DD-PBE0 has 1/ε∞ = 0.249 of exact exchange, by the film's calculated ε∞, and HISS is a double range-separated hybrid. An even number of electrons was relaxed without spin, and then tested for a lower magnetic state in r²SCAN, but in the hybrids only at saddles with a narrow gap. \"HSE06, relaxed\" is no single point, but has each structure converged again in HSE06. At each charge DFT relaxed starting structures about the site, and for a full shell that stayed there a learned potential proposed more. The lowest form at the site was taken, which needn't be the lowest in the cell. Where hops were searched, it then settled, step by step, into any lower minimum that it reaches with its electrons kept, either over less than 0.2 eV or, if that minimum is no hop away, by a way no higher than its lowest hop. Values are for the settled form unless they say otherwise. H was searched throughout one sphere, of radius 3.5 Å about an O, so its forms lie at different places. At +1 it's a hydroxyl. At −1 it was searched as H⁻ on metal, and separately as a hydroxyl beside two electrons that metals trap within 4.2 Å of the H, and a level takes the lower of those in each method unless it says otherwise. That second search mostly began by drawing two metals together as the O between them made way. It had no learned potential, hops or settling, so how fast its form arises is unknown, and charge 0 wasn't started from it. A formation energy has the Fermi level at the conduction edge, counts O from ½O₂ and H from ½H₂ at rest, and has Kumagai and Oba's correction for a charge's images. A level (q/q′) is the Fermi level at which those charges tie. Levels are counted from the same method's conduction edge in the perfect cell, with its atoms at rest, so a negative one is in the gap and a positive one in the band. That edge is at Γ, from a 2×2×2 mesh. Electrons that spread over more than a quarter of the atoms are the band's, and give no value. Atoms' shares and charges, lengths and harmonic wavenumbers are r²SCAN's. A free energy adds the ideal gas and three modes for each atom that comes or goes, and no other change in the film's vibrations or edges. To see whether the glass itself had relaxed, each full shell's form was undone, with any missing O put back in the best of up to 25 holes. A form one hop away wasn't, and may include such a gain. It's the end of one of the lowest few hops, and others may end lower. In, Ga and Zn count as bonded to O within 2.65, 2.35 and 2.5 Å, and to H within 2.45, 2.2 and 2.25. A bond to O is broken or made if it passes that by 0.15 Å on both sides. Coordinates are in Å from the O, the vacant site, the H or the middle of two H.", "film's_making": "The film is modelled by 7 cubic, periodic and stoichiometric cells of 156 atoms, with no surface and no hydrogen of their own. A learned potential cooled each from a melt, at 10 K/ps from 1,900 to 700 K, at no pressure. 1 more of this film's cells was dropped for beginning to crystallise. r²SCAN relaxed the cells to zero pressure, though a cube keeps a shear stress of about 1 GPa, and aged them: it put a vacancy (neutral, and +2) or a proton at each O, or a hydride beside each metal atom, relaxed, undid that and relaxed again, and kept any form that was over 0.04 eV lower with no O–O or metal–metal bond. A wider search can still find lower ones. A sputtered or ALD film isn't made so, and its structure may differ.", "known_errors": "At 34 sites r²SCAN's search was repeated with twice the effort and another seed. Of their 60 forms, 49 kept their energy within 0.05 eV. Seven came out lower, by up to 0.4 eV (about 30% of r²SCAN's gap), and four higher, by up to 0.75. Forms in five compositions were relaxed again in cells eight times as large, in r²SCAN at the lower cutoff and with no new search. Some bare vacancies then gave their electrons to the band, and fell by 0.4 to 1.5 eV (30% of r²SCAN's gap or more), so the small cell can hold forms that a film wouldn't. They were all three neutral ones whose filled level lay within 0.3 eV of the conduction edge, three of 13 from there to 0.7, and seven of nine at +1 within 0.6, but none of 13 deeper forms. With electrons kept at the defect, 39 levels moved by 0.05 eV (root mean square; 4% of that gap), and 81 formation energies by 0.06, but 20 others, in which more than five atoms move over 0.5 Å, by 0.18 (15%). At the same structures, 16 r²SCAN levels differed in VASP by 0.04 eV, and 40 formation energies by 0.07 (root mean squares; 3 and 5% of the gap). From each method's conduction edge, 29 levels lay on average 0.57 eV higher in r²SCAN than in the RPA with G₀W₀'s edge, and 0.40 higher in HSE06 (19 and 14% of G₀W₀'s gap). DD-PBE0's and HISS's differed from the RPA's by 2 and 5% of it (root mean squares), though their gaps are 17% wider. Those tests were made before the hydroxyl was searched at −1. With about twice the starts its energy stayed within 0.05 eV at 17 of 24 sites, fell at six, by up to 0.3 eV (about 25% of r²SCAN's gap), and rose at one, by 0.4. A site then also starts from the whole cell's other minima, which lowered about one in eight, by a median of 0.3 eV and up to 1.2. Others may be missed by as much. In cells eight times as large, 20 forms with two electrons trapped beside one H were relaxed again too. Five of the nine whose filled level lay over r²SCAN's conduction edge or within 0.3 eV of it gave them to the band, but none of 11 deeper ones. With their electrons kept, their levels moved by 0.05 eV (root mean square; 3% of r²SCAN's gap). With the hydroxyl, 13 r²SCAN levels differed in VASP by 0.02 eV (2% of the gap), and 11 lay on average 0.57 eV over the RPA's, HSE06's 0.36 over, DD-PBE0's 0.04 under and HISS's 0.06 over (19, 12, 1 and 2% of G₀W₀'s gap). The correction for images puts its whole charge at the H, which by a model of two point charges lowers its level by about 0.02 eV.", "lab_check": "We found no measured thermodynamic level or formation energy of this defect in an amorphous film, so those and their trends with composition are unchecked. r²SCAN and HSE06 make H a shallow donor in crystalline ZnO, In₂O₃ and β-Ga₂O₃, as H or muonium is observed to be, while DD-PBE0 and HISS put its (+1/−1) level 0.3 eV under β-Ga₂O₃'s conduction edge. In dense amorphous InGaZnO₄ each method makes the lowest H⁺ stabler than the lowest H⁻ up to the conduction edge, in all eight cells, and in HSE06 no neutral atom was stable at any of 58 sites, as measured carriers and muons imply. A hydroxyl beside two trapped electrons, which was searched after that check, is stabler than the cell's lowest H⁺ at the edge in one of them in DD-PBE0 and HISS, and in none in r²SCAN or HSE06. With no bar set, H⁻'s filled level there (at the 50 or so sites where it stood out from the valence band) was on average 27% shallower in HSE06 than a measured state that grows with H but may be OH's, and 3 to 6% deeper in HISS and DD-PBE0. Five of hydrogen's harmonic wavenumbers in crystalline ZnO and In₂O₃ were 5.3% from measured ones in r²SCAN (root mean square, with the stretches' anharmonicity taken out), which just misses our bar of 5%. HSE06's gap of amorphous InGaZnO₄ is 21% under measured ones, and DD-PBE0's and HISS's are 8 to 9% over.", "cell": {"atoms": "In24 Zn48 O84", "side_Å": 12.48, "film's_density_g/cm³": 6.17}, "site": "cell 4, site 102, an O that was chosen at random, apart from its cell's others", "cell's_gap_eV": {"r²SCAN": 0.91, "HSE06": 2.02, "DD-PBE0": 2.7, "HISS": 2.91, "HSE06, relaxed": 2.09}, "calculated_static_permittivity_in_the_correction": 14.1, "charges": [{"charge": "+1", "starting_structures": "55, of which 19 went to another place or bonding", "hydrogen_is": "a hydroxyl", "hydrogen": [{"nearest_O_Å": 0.971, "next_O_Å": 2.17, "between_those_O_Å": 2.95, "nearest_O's_metals": "Zn at 2.05 Å (4 O), Zn at 2.12 Å (4 O), In at 2.25 Å (6 O)", "Bader_charge_e": 0.57}], "from_the_chosen_site_Å": 3.57, "film's_change": {"furthest_move": "O by 0.68 Å", "move_over_0.5_Å": "1 O", "bonds_broken": "1 In–O", "bonds_made": "1 In–O"}, "atoms_within_3.5_Å_xyz": "H 0.00 0.00 0.00; O -0.05 0.78 0.58; O 0.00 -2.15 0.29; Zn 1.53 0.19 1.87; Zn 0.50 2.45 -0.47; O -0.15 -0.56 -2.55; In -2.15 0.74 1.38; In -1.41 -1.79 -1.41; O -2.57 -1.00 0.17; O 2.75 -0.46 0.58; Zn -0.51 -1.92 2.21; O 1.82 1.74 -1.75; In 2.04 -2.40 -0.31; Zn 1.87 -0.05 -2.57; Zn -1.13 1.13 -2.87; O -1.32 -0.39 2.99; O -0.96 2.79 -1.80; Zn 3.24 1.23 -0.50", "H's_wavenumbers_cm⁻¹": [3653, 904, 679], "formation_energy_eV": {"r²SCAN": -1.12, "HSE06": -0.98, "DD-PBE0": -0.68, "HISS": -0.71, "HSE06, relaxed": -0.93}, "of_which_the_images'_correction_in_r²SCAN_eV": 0.09, "to_add_for_a_free_energy_eV": {"for its H, against 0.05 bar of H₂": {"250 °C": 0.56}}}, {"charge": "0", "searched_without": "any start from the hydroxyl beside trapped electrons, which with one electron may be a form too, and the lowest", "starting_structures": "2, of which 2 gave electrons to the conduction band", "no_form": "r²SCAN found none here, and the hybrids weren't tried."}, {"charge": "−1", "searched_as": "H⁻ on metal", "starting_structures": "45, of which 5 went to another place or bonding and 10 gave electrons to the conduction band", "hydrogen_is": "H on metal", "hydrogen": [{"nearest_O_Å": 2.368, "its_metals": "Zn at 1.60 Å (3 O), In at 1.82 Å (5 O)", "Bader_charge_e": -0.44}], "from_the_chosen_site_Å": 2.42, "film's_change": {"furthest_move": "O by 0.26 Å", "bonds_made": "1 Zn–O"}, "atoms_within_3.5_Å_xyz": "H 0.00 0.00 0.00; Zn -0.24 -0.14 1.58; In -0.09 0.78 -1.64; Zn 1.98 -1.30 -0.10; O -0.79 -1.41 -1.73; O 2.03 0.27 -1.32; O 1.58 -0.79 1.88; O -0.83 1.81 1.66; O -2.18 1.05 -1.05; O -0.92 -1.96 1.68; Zn -0.88 -2.73 -0.18; O 0.65 2.80 -0.78; Zn -2.67 1.36 0.86; Zn 1.17 2.10 2.08; In -2.90 -0.99 -1.10; O 1.08 -3.08 -0.04", "H's_wavenumbers_cm⁻¹": [2038, 679, 569], "highest_filled_Kohn–Sham_level_with_over_8%_on_H,_where_near_or_over_the_valence_edge_eV": {"r²SCAN": -0.44, "HSE06": -1.31, "DD-PBE0": -1.98, "HISS": -2.06, "HSE06, relaxed": -1.38}, "formation_energy_eV": {"r²SCAN": 1.76, "HSE06": 1.61, "DD-PBE0": 1.31, "HISS": 1.21, "HSE06, relaxed": 1.58}, "of_which_the_images'_correction_in_r²SCAN_eV": 0.11, "to_add_for_a_free_energy_eV": {"for its H, against 0.05 bar of H₂": {"100 °C": 0.32, "250 °C": 0.43}}}, {"charge": "−1", "searched_as": "a hydroxyl beside two trapped electrons", "starting_structures": "97, of which 81 gave electrons to the conduction band and 1 trapped their charge elsewhere in the film", "hydrogen_is": "a hydroxyl", "hydrogen": [{"nearest_O_Å": 0.972, "next_O_Å": 2.23, "between_those_O_Å": 3.14, "nearest_O's_metals": "Zn at 1.97 Å (4 O), Zn at 2.13 Å (5 O), In at 2.41 Å (6 O)", "Bader_charge_e": 0.57}], "trapped_electrons": {"of_the_highest_filled_level": "Zn with 2 O has 18% (and gains 0.61 e), Zn with 3 O has 13% (and gains 0.35 e)", "closest_of_those_metals": "Zn–Zn at 2.43 Å, against 2.95 in the perfect film"}, "from_the_chosen_site_Å": 3.36, "film's_change": {"furthest_move": "O by 2.59 Å", "move_over_0.5_Å": "6 O, 6 Zn and 1 In", "bonds_broken": "2 In–O and 10 Zn–O", "bonds_made": "4 In–O and 7 Zn–O"}, "atoms_within_3.5_Å_xyz": "H 0.00 0.00 0.00; O -0.11 0.92 0.30; O -0.16 -2.22 0.18; Zn 1.82 1.21 1.15; Zn 0.29 2.22 -1.11; In -2.30 0.63 1.28; O 2.56 -0.67 0.82; In -1.53 -1.91 -1.52; O -0.46 -0.68 -2.80; O -2.75 -1.05 -0.04; O -1.11 -0.34 2.70; Zn -0.26 -1.96 2.19; In 1.90 -2.46 -0.28; O 1.69 1.53 -2.27; Zn 1.60 -0.27 -2.79", "H's_wavenumbers_cm⁻¹": [3619, 904, 743], "trapped_electrons'_Kohn–Sham_level_eV": {"r²SCAN": -0.09, "HSE06": -0.67, "DD-PBE0": -1.32, "HISS": -1.18, "HSE06, relaxed": -0.73}, "formation_energy_eV": {"r²SCAN": 1.8, "HSE06": 1.77, "DD-PBE0": 1.47, "HISS": 1.65, "HSE06, relaxed": 1.75}, "of_which_the_images'_correction_in_r²SCAN_eV": 0.09, "relaxed_at_+1,_in_r²SCAN_at_the_lower_cutoff": {"over_the_form_given_at_+1_eV": 1.17, "film's_furthest_atom_from_its_first_place_Å": 2.61}}], "level_(+1/−1)_from_the_conduction_edge_eV": {"r²SCAN": 1.44, "HSE06": 1.29, "DD-PBE0": 0.99, "HISS": 0.96, "HSE06, relaxed": 1.25}, "that_level_with_each_form_at_−1_eV": {"searched as H⁻ on metal": {"r²SCAN": 1.44, "HSE06": 1.29, "DD-PBE0": 0.99, "HISS": 0.96, "HSE06, relaxed": 1.25}, "searched as a hydroxyl beside two trapped electrons": {"r²SCAN": 1.46, "HSE06": 1.37, "DD-PBE0": 1.07, "HISS": 1.18, "HSE06, relaxed": 1.34}}, "stable_charge_at_the_conduction_edge,_before_any_hop": {"r²SCAN": "+1", "HSE06": "+1", "DD-PBE0": "+1", "HISS": "+1", "HSE06, relaxed": "+1"}, "those_methods_agree_on_it": true, "notes": ["At charge +1, it settled outside the places or the bonding that were searched, and the values are for where it went.", "In the second form at −1, in r²SCAN, the highest filled level lies over the conduction edge or within 0.3 eV of it, so in a larger cell the band may take its electrons.", "In the second form at −1, the film doesn't go back once the defect is undone, but in r²SCAN stays 0.90 eV over where it began."], "note_on_the_runs": "A run of rough relaxations has up to four, with the time of all and the steps of the longest.", "run_times": ["rough r²SCAN relaxations of a search, in our DFT code, 58 runs (156 to 157 atoms): 55 to 2,598 s each on 4 vCPUs (AMD EPYC, Intel Xeon).", "relaxations with a learned potential, and not DFT, 2 runs (157 atoms): 5 s each on one shared H100.", "r²SCAN relaxation and single point, in our DFT code, 5 runs (156 to 157 atoms): 162 to 360 s each on 8 vCPUs (AMD EPYC, Intel Xeon).", "single points in HSE06, DD-PBE0, HISS, with the search for lower states, in our DFT code (157 atoms): 885 s on 16 vCPUs (Intel Xeon).", "HSE06 relaxation and single point, in our DFT code (157 atoms): 461 s on 16 vCPUs (AMD EPYC).", "r²SCAN force constants by finite differences, in our DFT code, 3 runs (157 atoms): 279 to 583 s each on 8 vCPUs (AMD EPYC, Intel Xeon).", "single points in HSE06, DD-PBE0, HISS, with the search for lower states, in our DFT code, 2 runs (157 atoms): 38 to 49 s each on one H100.", "HSE06 relaxation and single point, in our DFT code, 2 runs (157 atoms): 21 to 25 s each on one H100.", "the molecule H₂ in each method, in our DFT code (2 atoms): 80 s on one H200.", "rough r²SCAN relaxations of a search, in our DFT code (156 atoms): 7 s on one H200.", "r²SCAN relaxation and single point, in our DFT code (156 atoms): 18 s on one H200.", "single points in HSE06, DD-PBE0, HISS, with the search for lower states, in our DFT code (156 atoms): 35 s on one H200.", "HSE06 relaxation and single point, in our DFT code (156 atoms): 27 s on one H200.", "single points in r²SCAN, HSE06, DD-PBE0, HISS, with the search for lower states, in our DFT code (156 atoms): 111 s on one H200.", "single points in HSE06, with the search for lower states, in our DFT code (156 atoms): 34 s on one H200."]}